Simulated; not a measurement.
{"formula": "Sr2RhF7", "space_group": "P2_1/c", "property": "orbital make-up of the electronic states", "method": {"name": "r²SCAN, with Löwdin's projections of the states", "program": "our DFT code", "known_error": "In our tests on 61 crystals, our DFT code and VASP agreed within 0.05 eV on a centre and 1 point on a share nine times in ten, but another choice of orbitals often changes a share by 10 to 60% of itself, and typically moves a centre by 0.1 eV, or by 0.3 for an early metal's d and 0.7 for a metal's p."}, "notes": ["Our DFT code projects the states on free atoms' orbitals, made orthogonal by Löwdin's method, and our own script averages over energy, so counts and shares are approximate.", "A shell's centre is the mean energy of the middle 80% of its filled states, over all its element's atoms, and its marks are the means around their 10% and 90% points. Its count includes its share of the bonds, so a formally empty shell has one too.", "What a shell has below the lowest energy that is counted, as in the 2s bands of N, O and F, is left out, so its count can be short.", "Energies are from the valence-band top, and states are counted down to −12 eV. A shell may have gaps between its marks, so its centre is a mean and needn't be a level. Weight in a distant band can pull a mark far out, and the centre too.", "The shares of the highest filled and the lowest empty state are means over any states that are degenerate with them. Those within 0.3 eV can differ, since a flatter band nearby can outweigh that state.", "The rest of the states lies in shells that aren't named, such as most elements' outer s, or in no orbital, as between the atoms. Most metals' empty p shells aren't projected on, so their neighbours' counts and shares take in part of that weight.", "The empty d shell of Sr is projected on for the shares, and not for the counts.", "The d shell of Sr is wide enough to take in part of the neighbours' states, so its weight in the filled states can be too high.", "The remaining notes are on the crystal's structure and ground state.", "In our tests on compounds of Rh, Ir, Pd, Pt or Au with oxygen or a halogen, the gap in r²SCAN was typically 30 to 50% narrower than HSE06's, which may itself be too wide."], "structure": {"cell": {"a": 5.513, "b": 11.676, "c": 8.63, "beta": 90.76}, "sites": [["Sr", "4e", 0.2259, 0.0595, 0.1542], ["Sr", "4e", 0.2328, 0.7078, 0.054], ["Rh", "4e", 0.3121, 0.1327, 0.6796], ["F", "4e", 0.0128, 0.227, 0.7132], ["F", "4e", 0.1043, 0.6054, 0.5114], ["F", "4e", 0.1334, 0.5149, 0.1762], ["F", "4e", 0.2367, 0.1642, 0.4585], ["F", "4e", 0.3851, 0.5543, 0.8734], ["F", "4e", 0.4189, 0.1017, 0.8966], ["F", "4e", 0.4864, 0.7243, 0.313]], "relaxed_in": "r²SCAN", "starting_structure": "a calculated one from the Materials Project"}, "values": {"filled_shells": {"Rh 4d": {"electrons_per_atom": 7.1, "centre_eV": -1.79, "lower_mark_eV": -5.8, "upper_mark_eV": 0.0}, "F 2p": {"electrons_per_atom": 5.7, "centre_eV": -3.9, "lower_mark_eV": -5.6, "upper_mark_eV": -2.4}}, "shares_within_0.3_eV_of_the_valence_band_top_percent": {"Rh 4d": 75, "F 2p": 24, "Sr 4d": 1, "the rest": 1}, "shares_within_0.3_eV_of_the_conduction_band_bottom_percent": {"Rh 4d": 66, "F 2p": 27, "Sr 4d": 2, "the rest": 5}, "shares_of_the_highest_filled_state_percent": {"Rh 4d": 71, "F 2p": 27, "the rest": 1}, "shares_of_the_lowest_empty_state_percent": {"Rh 4d": 66, "F 2p": 24, "Sr 4d": 4, "the rest": 6}}, "ground_state": {"method": "r²SCAN", "program": "our DFT code", "energy_above_hull_meV_per_atom": 0, "magnetic_order": "none"}, "run_times": {"this_property": ["Our DFT code, r²SCAN single point with density of states, 2 runs (40 atoms, 45 k-points, 350-point k-mesh for the density of states): 2.0 to 2.3 min each on 16 vCPUs (AMD EPYC).", "Of these, the runs added for the analysis of the shells (methods run: r²SCAN) used 31 vCPU-minutes.", "Of these, the runs added for the analysis of the band edges (methods run: r²SCAN) used 37 vCPU-minutes.", "A calculation may also rest on runs that weren't added for it."]}}